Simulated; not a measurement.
{"formula": "NiAl2O4", "space_group": "P4_122", "property": "piezoelectric response", "method": {"name": "r²SCAN+U (U = 2.4 eV on Ni), from the Berry phases and stresses of strained cells, the Born charges and the vibrations at Γ, at 0 K, with those charges from Berry phases, and with the electronic permittivity in HSE06, in its magnetic order", "program": "dft", "known_error": "In our tests of r²SCAN on three crystals like wurtzite, d₃₃ was 2 to 20% from the measured one, and a soft crystal's coefficients, or those whose electrons' and atoms' parts largely cancel, can be much further off; none of those tests was on a magnet."}, "notes": ["Perturbation theory here doesn't take r²SCAN with spin, so the electronic permittivity, on which k² and g rest in part, is HSE06's. In our tests HSE06's electronic permittivity was 5% below the measured one in MnO, and 7 to 25% below PBEsol+U's in four oxides.", "The coefficients are the independent ones of one domain, in Voigt's notation, with x along a and y in the plane of a and b. e is for a held strain, and d for a free crystal.", "The remaining notes are on the crystal's structure and ground state.", "In our tests on oxides of divalent Mn or Ni, the gap in r²SCAN with a U was mostly too narrow, by up to 1.8 eV.", "r²SCAN+U can choose the wrong magnetic order, or give one to a crystal that really has none."], "caution": "Some of these results are doubtful; see the notes after them.", "values": {"largest_longitudinal_e_C_per_m2": 0.0, "largest_longitudinal_d_pC_per_N": 0.0, "largest_shear_d_pC_per_N": 0.2, "size_of_hydrostatic_d_pC_per_N": 0.0, "largest_longitudinal_g_mV_m_per_N": 0.0, "largest_thickness_coupling_k2_percent": 0.0, "largest_shear_thickness_coupling_k2_percent": 0.0, "largest_clamped_film_e31f_C_per_m2": 0.03, "largest_harvesting_figure_GPa": 0.0, "e_C_per_m2": {"e14": 0.03}, "d_pC_per_N": {"d14": 0.2}, "elastic_constants_GPa": {"C11": 409, "C12": 115, "C13": 167, "C33": 338, "C44": 145, "C66": 93.6}}, "structure": {"cell": {"a": 5.699, "c": 7.998}, "sites": [["Ni", "4a", 0, 0.247, 0], ["Al", "4b", 0.5, 0.2457, 0], ["Al", "4c", 0.2551, 0.2551, 0.375], ["O", "8d", 0.0103, 0.2671, 0.7428], ["O", "8d", 0.2662, 0.4915, 0.9883]], "relaxed_in": "r²SCAN+U (U = 2.4 eV on Ni)", "starting_structure": "a calculated one from the Open Quantum Materials Database"}, "ground_state": {"method": "r²SCAN+U", "program": "dft", "energy_above_hull_meV_per_atom": 0, "magnetic_order": "antiferromagnetic"}, "notes_on_the_results": {"notes": ["Its symmetry allows a shear response alone, and no longitudinal one. Of e₁₄, 0.00 comes from the electrons with the atoms held, and +0.03 from the atoms' shifts.", "A plate's most nearly longitudinal thickness vibration has a coupling k² of under 0.1%, however the plate is cut. A shear thickness vibration's k² is under 0.1% in any cut.", "In a film that its substrate holds in the plane, the transverse coefficient e₃₁,f, which is the charge on its faces for a stretch in the plane, is up to 0.03 C/m² in size, with the film's normal along (x, y, z) = (0.37, 0.92, 0.08). The harvesting figure e₃₁,f²/ε is under 0.1 GPa.", "The largest shear coefficient of any cut is 0.2 pC/N in size, with the field along any direction normal to c, and the shear in the plane normal to the field. The crystal isn't polar, so an equal pressure on all sides gives no polarisation.", "No total e here reaches 0.1 C/m², and two programs' values can differ by 0.02 C/m², so e and the figures that follow from it are rough.", "For comparison, the crystal was relaxed again and calculated wholly in PBEsol, with a U of 6.2 eV on Ni. Its volume there is 0.5% larger. That gives a largest longitudinal e of 0.00 C/m² and d of 0.0 pC/N. That relaxation, and any run in PBEsol with phonons or Berry phases, count in this record's times, but not in its values."]}, "run_times": {"this_property": ["r²SCAN+U finite-difference Γ-point phonons with their ground state (56 atoms, 3×3×3 k-mesh, spin-polarised): 54 min on 16 vCPUs (AMD EPYC).", "r²SCAN+U single point with Berry-phase polarisation, 27 runs (56 atoms, spin-polarised): from 2.7 min to 5.7 min (both of those: 3×3×3 k-mesh) on 16 vCPUs (AMD EPYC), summing to 2.1 h.", "HSE06 single point (56 atoms, 8 k-points, spin-polarised): 83 s on 16 vCPUs (AMD EPYC).", "HSE06 DFPT permittivity and Born charges with their ground state (56 atoms, 8 k-points, spin-polarised): 29 min on 32 vCPUs (AMD EPYC).", "PBEsol+U single point (56 atoms, 3×3×3 k-mesh, spin-polarised): 63 s on 4 vCPUs (AMD EPYC).", "PBEsol+U single point (56 atoms, 5×5×5 k-mesh, spin-polarised): 33 s on 16 vCPUs (AMD EPYC).", "PBEsol+U relaxation (56 atoms, 3×3×3 k-mesh, spin-polarised, 5 steps): 24 s on 16 vCPUs (AMD EPYC).", "PBEsol+U single point with band energies, 3 runs (56 atoms, 5×5×5 k-mesh, spin-polarised): from 43 s (bands at 9 k-points) to 1.7 min (bands at 52 k-points) on 16 vCPUs (AMD EPYC), summing to 3.8 min.", "PBEsol+U DFPT Γ-point phonons, permittivity and Born charges with their ground state (56 atoms, 3×3×3 k-mesh, 4×4×4 k-mesh for the field's response in a reduced basis, spin-polarised): 77 min on 16 vCPUs (AMD EPYC).", "PBEsol+U single point with Berry-phase polarisation, 5 runs (56 atoms, 3×3×3 k-mesh, spin-polarised): 1.8 to 4.3 min each on 16 vCPUs (AMD EPYC), summing to 15 min.", "Together these used 89 vCPU-hours."]}}